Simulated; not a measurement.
{"formula": "LiNiPO4", "space_group": "Pnma", "property": "relaxed structure and ground state", "method": {"name": "revPBE", "program": "dft", "in_general": "The crystal is relaxed with density functional theory in a plane-wave PAW code, using revPBE, a GGA functional, with spin. DFT starts from a learned potential's guess (PET-MAD or PET-OMat) where that lies near the starting structure, and from the starting structure too where the guess goes far. A few collinear magnetic orders are tried wherever a moment survives, and the relaxation keeps the starting symmetry unless such an order lowers it. All this is at 0 K, for perfectly ordered crystals, without zero-point energy, spin–orbit coupling, a Hubbard U or long-range dispersion forces."}, "structure": {"cell": {"a": 10.22, "b": 5.997, "c": 4.769}, "sites": [["Li", "4a", 0, 0, 0], ["Ni", "4c", 0.2246, 0.25, 0.4879], ["P", "4c", 0.4047, 0.25, 0.92], ["O", "4c", 0.0471, 0.25, 0.6998], ["O", "4c", 0.4005, 0.25, 0.2432], ["O", "8d", 0.1668, 0.5438, 0.279]], "relaxed_in": "revPBE", "starting_structure": "a measured one from the Crystallography Open Database", "before_relaxation": {"space_group": "Pnma", "cell": {"a": 10.032, "b": 5.854, "c": 4.677}, "sites": [["Li", "4a", 0, 0, 0], ["Ni", "4c", 0.2244, 0.25, 0.4825], ["P", "4c", 0.4057, 0.25, 0.9167], ["O", "4c", 0.0508, 0.25, 0.6978], ["O", "4c", 0.3992, 0.25, 0.2427], ["O", "8d", 0.1668, 0.5439, 0.2783]]}}, "values": {"volume_Å3_per_atom": 10.44, "density_g_per_cm3": 3.65, "formation_energy_eV_per_atom": -1.721, "band_gap_eV": 1.49, "least_direct_gap_eV": 1.53, "magnetic_order": "antiferromagnetic", "net_spin_moment_μB_per_formula_unit": 0.0, "largest_atomic_spin_moment_μB": 1.58}, "measured": ["Measured at an unlisted temperature: a = 10.032 Å, b = 5.854 Å and c = 4.677 Å (Abrahams and Easson, Acta Crystallographica C, 1993; COD 2001689). The relaxed volume is 6.4% larger. In the measured cell, the relaxed fractional coordinates put every atom within 0.04 Å of its measured place."], "notes_on_the_results": {"notes": ["Relaxed LiNiPO₄: space group Pnma, 28 atoms in the primitive cell, 10.44 Å³ per atom, 3.65 g/cm³", "Neighbours: Li has 6 O (2 at 2.13, 2 at 2.18 and 2 at 2.19 Å) [LiO₆ octahedron, angles 71 to 109°]. Ni has 6 O at 2.08 to 2.17 Å [NiO₆ octahedron, angles 70 to 113°]. P has 4 O (1 at 1.54, 1 at 1.56 and 2 at 1.59 Å). O1 has 1 P at 1.56 Å, 1 Ni at 2.08 Å and 2 Li at 2.13 Å. O2 has 1 P at 1.54 Å, 1 Ni at 2.14 Å and 2 Li at 2.19 Å. O3 has 1 P at 1.59 Å, 2 Ni at 2.11 and 2.17 Å and 1 Li at 2.18 Å. The shortest Li–Li distance is 3.00 Å, Li–Ni 3.19 Å and Ni–Ni 3.87 Å.", "Formation energy: −1.721 eV per atom, from bcc Li (space group Im-3m), ferromagnetic fcc Ni (space group Fm-3m), black P (space group Cmce; measured enthalpies usually start from red P or else from white P, which lies higher) and O₂ molecules.", "Magnetism: antiferromagnetic, with no net moment. Spins are opposed in all of the Ni–Ni pairs at 3.87 Å and in none at 4.77 Å. The spins form alternating (010) layers, 3.0 Å apart. The moments within atomic spheres, whose radii are about 0.4 of each atom's shortest bond and so grow with it, are Ni ±1.58, O1 ±0.04, O2 ±0.04 μB.", "This is the lowest state found from 14 collinear starts. On the structure relaxed from parallel spins, rougher runs with fewer k-points give the states these energies in meV per Ni, by the share of Ni–Ni pairs that are opposed: this order (all at 3.86 Å, none at 4.77 Å and all at 5.49 Å), −27; half at 3.86 Å, none at 4.77 Å and half at 5.49 Å, −19.4; half at 3.86 Å, all at 4.77 Å and half at 5.49 Å, −19.0; all at 3.86 Å, none at 4.77 Å and none at 5.49 Å, −18.7; parallel, 0. With each relaxed and with the full k-points, this state lies 28 meV per Ni below parallel spins. The list leaves out further states, from −16.2 up.", "Band gap (revPBE): 1.49 eV, indirect, from Γ to the zone-boundary point k = (0, 0.5, 0.5). The least direct gap is 1.53 eV, at the zone-boundary point k = (0, 0.5, 0.5). Here k is in the reciprocal axes of the conventional cell."]}, "run_times": {"this_calculation": ["The learned potential PET-OMat, first guess at the structure, which DFT may not use (28 atoms): 10 s on 4 vCPUs (AMD EPYC).", "revPBE single point, 15 runs: from 6 s (28 atoms, 24 k-points, light settings) to 24 s (56 atoms, 12 k-points, spin-polarised, light settings) on 4 vCPUs, summing to 3.7 min.", "revPBE single point, 6 runs (spin-polarised): from 5 s (56 atoms, 12 k-points, light settings) to 14 s (28 atoms, 140 k-points) on 16 vCPUs, summing to 57 s.", "revPBE relaxation, 2 runs (28 atoms, 36 k-points, spin-polarised): 9 s (8 steps) and 18 s (6 steps) on 16 vCPUs (AMD EPYC).", "revPBE single point with band energies, 3 runs (28 atoms, 140 k-points, spin-polarised): from 16 s (bands at 10 k-points) to 42 s (bands at 73 k-points) on 16 vCPUs, summing to 87 s.", "Together these used 61 vCPU-minutes."]}}